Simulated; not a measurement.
{"formula": "LaBO3", "space_group": "R3m", "property": "effective masses", "method": {"name": "r²SCAN without spin–orbit coupling or phonons, as the bare bands' conductivity masses, averaged over each edge's carriers at 300 K", "program": "The DFT code and BoltzTraP2 26.3.1", "known_error": "In our tests against HSE06 with spin–orbit coupling, r²SCAN's mean masses were 8% off for the electrons of 12 semiconductors and 13% off for the holes of nine, which were mostly too light."}, "notes": ["A carrier's mass is the harmonic mean over directions.", "The distance to the next band is the least at one k-point, among the states within 0.1 eV of the edge.", "Coordinates of k are in the reciprocal axes of the conventional cell.", "The remaining notes are on the crystal's structure and ground state.", "The gap in r²SCAN is typically 20 to 30% too narrow, by our tests."], "caution": "Some of these results are doubtful; see the notes after them.", "values": {"electron_mass_mₑ": 2.7, "electron_masses_by_direction_mₑ": {"in the ab plane": 4.3, "along c": 1.5}, "electron_density_of_states_mass_mₑ": 2.6, "effective_density_of_conduction_states_at_300_K_per_cm3": 1e+20, "conduction_bottom_at": "Γ", "distance_to_the_next_conduction_band_eV": 0.2, "hole_mass_mₑ": 1.3, "hole_masses_by_direction_mₑ": {"in the ab plane": 1.0, "along c": 4.0}, "hole_density_of_states_mass_mₑ": 1.6, "effective_density_of_valence_states_at_300_K_per_cm3": 4.8e+19, "valence_top_at": "zone-boundary point k = (0, 0, 1.5)", "distance_to_the_next_valence_band_eV": 0.7}, "structure": {"cell": {"a": 5.126, "c": 8.057}, "sites": [["La", "3a", 0, 0, 0], ["B", "3a", 0, 0, 0.4484], ["O", "9b", 0.1539, 0.8461, 0.4381]], "relaxed_in": "r²SCAN", "starting_structure": "a calculated one from the Open Quantum Materials Database"}, "ground_state": {"method": "r²SCAN", "program": "dft", "energy_above_hull_meV_per_atom": 81, "magnetic_order": "none"}, "notes_on_the_results": {"notes": ["HSE06 puts the conduction bottom near k = (0, 0.3, 0.1), so the electrons' masses may differ from these.", "The remaining notes are on the crystal's structure and ground state.", "The crystal lies 81 meV per atom above another structure of this formula, a measured one (COD 2208746) in space group Pnma."]}, "run_times": {"this_property": ["r²SCAN single point with band energies, 5 runs (5 atoms, 175 k-points): from 6 s (bands at 100 k-points) to 15 s (bands at 320 k-points) on 4 vCPUs (Intel Xeon), summing to 53 s.", "BoltzTraP2, band interpolation and Boltzmann transport (5 atoms, 4 bands, 430 irreducible k-points): 7 s on 4 vCPUs (AMD EPYC).", "Together these used 4.0 vCPU-minutes."]}}